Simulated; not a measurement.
{"formula": "Sr2SnO4", "space_group": "Pbam", "property": "relaxed structure and formation energy", "method": {"name": "r²SCAN", "program": "dft", "known_error": "On oxides and halides in our tests, it missed measured formation enthalpies by 0.07 eV per atom and volumes by 1% on average. Its competing phases and elements may have used one too. Put on one zero, their energies agreed within 0.13 meV per atom in nine of ten, but about one magnetic run in fifty ended in another state."}, "notes": ["A learned potential took the relaxation's first steps, and DFT finished it. No distortion of lower symmetry was looked for, except any that an order of spins or orbitals brings, so the crystal may be unstable against one.", "The values with spin–orbit coupling rest on a further run, with no atom moved. All the others leave it out.", "The hull is built from a list of measured and predicted phases of these elements, in the same method. Most of those were relaxed by a learned potential and then loosely by DFT, which in a few left the potential's cell as it was.", "A label such as O1 counts that element's sites, in the structure's order.", "The formation energy is relative to fcc Sr (ferromagnetic in r²SCAN, unlike the real metal; the moments lower that metal by about 8 meV per Sr atom), grey Sn and O₂ molecules.", "The gap in r²SCAN is typically 20 to 30% too narrow, by our tests."], "values": {"formation_energy_eV_per_atom": -2.606, "energy_above_hull_meV_per_atom": 36, "cohesive_energy_eV_per_atom": 5.21, "band_gap_eV": 3.1, "gap_is_direct": false, "least_direct_gap_eV": 3.22, "density_g_per_cm3": 5.73, "volume_Å3_per_atom": 14.81, "magnetic_order": "none", "formation_energy_with_spin_orbit_eV_per_atom": -2.603, "band_gap_with_spin_orbit_eV": 3.1, "least_direct_gap_with_spin_orbit_eV": 3.22, "dimensions_of_bonding": 3, "is_polar": false, "nearest_neighbours_Å": {"Sn–O": 2.02, "Sr–O": 2.49}, "neighbours": {"Sr": "7 O at 2.49 to 2.86 Å", "Sn": "6 O (2 at 2.02 and 4 at 2.19 Å) [SnO₆ octahedron, angles 79 to 101°]", "O1": "2 Sn at 2.19 Å (101° apart) and 3 Sr (1 at 2.54, 1 at 2.67 and 1 at 2.86 Å)", "O2": "1 Sn at 2.02 Å and 4 Sr at 2.49 Å"}, "shortest_distances_of_other_pairs_Å": {"Sr–Sr": 3.36, "Sn–Sn": 3.37, "Sr–Sn": 3.6}, "lowest_mixture_of_other_formulas": [{"formula": "Sr3Sn2O7", "space_group": "Cmcm", "share_of_atoms": 0.857, "formation_energy_eV_per_atom": -2.574, "structure_is_from": "the Materials Project"}, {"formula": "SrO", "space_group": "Fm-3m", "share_of_atoms": 0.143, "formation_energy_eV_per_atom": -2.976, "structure_is_from": "the Materials Project"}], "energy_above_that_mixture_meV_per_atom": 25}, "measured": ["Measured on Sr2SnO4 (Cmce): optical gap 4.6 eV (roughly, at an unstated temperature, by optical absorption)."], "structure": {"cell": {"a": 6.088, "b": 10.101, "c": 3.371}, "sites": [["Sr", "4g", 0.0705, 0.3199, 0], ["Sn", "2b", 0, 0, 0.5], ["O", "4g", 0.2133, 0.0499, 0], ["O", "4h", 0.1289, 0.8154, 0.5]], "relaxed_in": "r²SCAN", "before_relaxation": {"source": "a calculated one from the Alexandria database", "space_group": "Pbam", "cell": {"a": 6.141, "b": 10.207, "c": 3.422}, "sites": [["Sr", "4g", 0.0713, 0.3199, 0], ["Sn", "2b", 0, 0, 0.5], ["O", "4g", 0.2158, 0.0492, 0], ["O", "4h", 0.1287, 0.8144, 0.5]]}}, "notes_on_the_results": {"notes": ["Through its 7 O, Sr shares faces with 2 Sr, edges with 3 Sr and 4 Sn, and corners with 6 Sr and 2 Sn. Through its 6 O, Sn shares edges with 8 Sr and 2 Sn, and corners with 4 Sr.", "The crystal lies 36 meV per atom above another structure of this formula, one from the Materials Project in space group P4_2/ncm. That structure has a formation energy of −2.642 eV per atom and 14.9 Å³ per atom, and is listed with 28 atoms in its primitive cell. On its own mesh of k-points, that structure's gap is 3.6 eV in r²SCAN. The Materials Project or the COD lists a sample in that space group.", "No moments survive from a start with parallel spins.", "The band gap is indirect, from the zone-boundary point k = (0, 0, 0.5) to Γ. The least direct gap lies at Γ. Here k is in the reciprocal axes of the conventional cell."]}, "run_times": {"relaxation_and_ground_state": ["The learned potential PET-MAD, first guess at the structure, which DFT may not use (14 atoms): 16 s on 4 vCPUs (AMD EPYC).", "r²SCAN single point, 3 runs (14 atoms): from 10 s (30 k-points) to 23 s (180 k-points) on 4 vCPUs (AMD EPYC), summing to 46 s.", "r²SCAN relaxation (14 atoms, 48 k-points, 5 steps): 13 s on 4 vCPUs (AMD EPYC).", "r²SCAN single point with band energies (14 atoms, 48 k-points, bands at 84 k-points): 7 s on 16 vCPUs (AMD EPYC).", "r²SCAN single point with band energies (14 atoms, 48 k-points, bands at 8 k-points): 12 s on 4 vCPUs (AMD EPYC).", "r²SCAN+SOC single point with band energies (14 atoms, 30 k-points, bands at 14 k-points): 12 s on 16 vCPUs (AMD EPYC).", "Together these used 11 vCPU-minutes."]}}